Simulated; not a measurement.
{"formula": "Ba2SrIrO6", "space_group": "C2/m", "property": "surface energy and band edges", "of": {"face": "(2 0 -1)", "termination": "half a plane of Sr, with BaO2 at 1.22 Å beneath it as cut"}, "method": {"name": "r²SCAN on a slab", "program": "dft", "known_error": "Magnets with a gap are untested, and on ten faces of other crystals ionisation energies were on average 0.8 eV too low in r²SCAN and 0.4 eV off in HSE06, and up to 1.7 and 1.1 too low."}, "notes": ["Those differ slightly, which adds to the error of any difference between the runs, and can by itself fail a check.", "The slab was started in the crystal's magnetic order, and no other was tried at the face.", "The moments are sizes, for each element's outermost atoms, however deep those lie. Each is within a sphere whose radius is about 0.4 of its atom's shortest bond, so a change in that bond at the face changes the value by that alone.", "The cut leaves half of one plane on each side, and a face that ends in a whole plane can have very different values.", "The slab's atoms weren't shaken in DFT, so any distortion that orders the orbitals at the face may have been missed. In our tests with a U on six faces whose ions have a choice of orbitals, shaking lowered two surface energies, by 12 and 23%.", "The slab is bare and stoichiometric. A learned potential (PET-OMat) chose its cut and starting positions, from which r²SCAN relaxed it, with its middle held. A reconstruction may have been missed.", "The values leave out spin–orbit coupling.", "The remaining notes are on the crystal's structure and ground state.", "The magnetic orders were compared without spin–orbit coupling, which is strong on Ir, and can change which is lowest.", "r²SCAN can choose the wrong magnetic order, or give one to a crystal that really has none."], "caution": "The crystal's structure or ground state is in some doubt; see the notes after the results.", "values": {"surface_energy_J_per_m2": 1.05, "ionisation_energy_eV": 2.48, "electron_affinity_eV": 1.74, "gap_at_face_eV": 0.74, "tensile_surface_stress_averaged_over_directions_N_per_m": 1.7, "outer_atoms_move_out_from_slab_middle_A": {"Sr": -0.09}, "moment_within_spheres_of_topmost_atoms_μB": {"Ir": 1.09}, "their_moment_within_spheres_in_the_crystal_μB": {"Ir": 1.17}}, "structure": {"cell": {"a": 10.417, "b": 6.01, "c": 6.116, "beta": 125.07}, "sites": [["Ba", "4i", 0.247, 0, 0.7421], ["Sr", "2a", 0, 0, 0], ["Ir", "2d", 0, 0.5, 0.5], ["O", "4i", 0.2787, 0, 0.2177], ["O", "8j", 0.0336, 0.2737, 0.3139]], "relaxed_in": "r²SCAN", "starting_structure": "a measured one from the Crystallography Open Database", "slab": {"atoms": 100, "thickness_A": 24.7, "surface_cell": {"a": 6.01, "b": 10.57, "gamma": 90.0}}}, "ground_state": {"method": "r²SCAN", "program": "dft", "energy_above_hull_meV_per_atom": 0, "magnetic_order": "antiferromagnetic"}, "notes_on_the_results": {"notes": ["A calculation of the band edges in HSE06 failed.", "The cut breaks 12.6 Ba–O (2.84 Å) and 9.4 Sr–O (2.40 Å) bonds per nm², besides 6.3 Ba–O (3.41 Å) contacts, for the two new faces together.", "The remaining notes are on the crystal's structure and ground state.", "The crystal's relaxation began in space group R-3m with 10 atoms in the primitive cell, and didn't keep that symmetry.", "Without a U, the gap in r²SCAN of a compound with moments on an open d shell can be several times too narrow."]}, "run_times": {"this_property": ["The learned potential PET-OMat, first guess at the structure, which DFT may not use (20 atoms): 9 s on 4 vCPUs (Intel Xeon).", "The learned potential PET-OMat, screening and relaxations of candidate slabs, 3 runs (at most 96 atoms): from 91 s (1 face) to 4.9 min (12 faces) on 16 vCPUs (Intel Xeon), summing to 8.0 min.", "r²SCAN single point, 17 runs (spin-polarised): from 15 s (20 atoms, 128 k-points) to 9.2 min (80 atoms, 54 k-points, cell with vacuum) on 16 vCPUs (AMD EPYC), summing to 37 min.", "r²SCAN single point (100 atoms, 54 k-points, spin-polarised, cell with vacuum): 7.6 min on 32 vCPUs (AMD EPYC).", "r²SCAN relaxation in a fixed cell, 6 runs (spin-polarised, cell with vacuum): from 1.8 min (60 atoms, 9 k-points, 5 steps) to 6.4 min (100 atoms, 12 k-points, 8 steps) on 16 vCPUs (AMD EPYC), summing to 25 min.", "r²SCAN single point with band energies, 4 runs (spin-polarised): from 11 s (20 atoms, 75 k-points, bands at 1 k-point) to 14 min (100 atoms, 16 k-points, bands at 20 k-points, cell with vacuum) on 16 vCPUs (AMD EPYC), summing to 25 min.", "r²SCAN single point with band energies (20 atoms, 24 k-points, bands at 1 k-point, spin-polarised): 13 s on 4 vCPUs (AMD EPYC).", "HSE06 single point with band energies (20 atoms, 24 k-points, bands at 3 k-points, spin-polarised): 35 s on 16 vCPUs (AMD EPYC).", "HSE06 single point, unfinished, 3 runs (60 atoms, spin-polarised, cell with vacuum): from 5.0 h (4 k-points) to 5.0 h (6 k-points) on 16 vCPUs (AMD EPYC), summing to 15 h.", "r²SCAN single point (80 atoms, 15 k-points, spin-polarised, cell with vacuum): 26 min on 16 vCPUs (AMD EPYC).", "Together these used 276 vCPU-hours.", "These runs were for 5 cuts of its faces together."]}}